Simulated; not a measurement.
{"formula": "CaTi2O5", "space_group": "C2", "property": "Seebeck coefficient against doping and temperature", "of": {"carriers": "holes"}, "method": {"name": "Boltzmann equation at a constant relaxation time, on HSE06's bands with spin–orbit coupling, as our own script fitted them to its levels and r²SCAN's", "program": "The DFT code and BoltzTraP2 26.3.1", "known_error": "In our only tests with gaps over 1 eV in r²SCAN, on three oxides and TiCoSb, whose gaps reach 2.2 eV, it fell short of all 14 measured coefficients, typically by a third. Our checks add no k-points between the lines that a note describes, so a value can occasionally be off by several times what they show, above all where many bands cross near an edge, as in a supercell."}, "notes": ["Each mass is that of one parabolic band with as many holes and the same conductivity or Seebeck coefficient.", "While one sign of carrier conducts, the coefficient depends on how the relaxation time changes with energy, and not on its length. The second set of values has scattering in proportion to the density of states, which in doped crystals missed measurements by more, nearly always falling short, and sometimes had the wrong sign.", "The highest power factor is sought among the dopings of 10¹⁷ to 10²¹ per cm³ that give the coefficient the carriers' own sign, and leave the Fermi level within 0.5 eV of the gap.", "Doping only moves the Fermi level in the static crystal's bands, which is crude at 10²¹ per cm³. Phonon drag and polarons are left out, and whether the crystal can be so doped or so heated isn't calculated.", "The remaining notes are on the crystal's structure and ground state.", "The gap in r²SCAN is typically 20 to 30% too narrow, by our tests."], "caution": "Some of these results are doubtful; see the notes after them.", "values": {"net_doping_per_cm3": [1e+18, 1e+19, 1e+20, 1e+21], "seebeck_coefficient_microvolt_per_K": {"300 K": [704, 506, 307, 104], "600 K": [744, 545, 346, 140], "900 K": [761, 563, 364, 156]}, "seebeck_coefficient_with_scattering_by_density_of_states_microvolt_per_K": {"300 K": [744, 545, 347, 149], "600 K": [790, 592, 392, 182], "900 K": [799, 601, 401, 188]}, "seebeck_coefficient_by_axis_microvolt_per_K": {"best conducting": {"300 K": [712, 514, 315, 108], "600 K": [748, 550, 351, 143], "900 K": [764, 566, 366, 158]}, "second": {"300 K": [636, 437, 236, 16], "600 K": [667, 468, 268, 54], "900 K": [689, 490, 291, null]}, "third": {"300 K": [null, null, null, null], "600 K": [null, null, null, null], "900 K": [null, null, null, null]}}, "conductivity_over_relaxation_time_1e18_per_ohm_m_s": {"300 K": [0.0047, 0.047, 0.47, 4.5], "600 K": [0.0046, 0.045, 0.45, 4.5], "900 K": [0.0045, 0.045, 0.45, 4.5]}, "conductivity_over_relaxation_time_by_axis_1e18_per_ohm_m_s": {"best conducting": {"300 K": [0.013, 0.13, 1.3, 13], "600 K": [0.013, 0.13, 1.3, 13], "900 K": [0.013, 0.13, 1.3, 13]}, "second": {"300 K": [0.0015, 0.015, 0.14, 0.67], "600 K": [0.00079, 0.0079, 0.076, 0.46], "900 K": [0.00055, 0.0055, 0.053, 0.36]}, "third": {"300 K": [null, null, null, null], "600 K": [null, null, null, null], "900 K": [null, null, null, null]}}, "fermi_level_below_the_valence_band_top_eV": {"300 K": [-0.16, -0.1, -0.04, 0.04], "600 K": [-0.36, -0.24, -0.12, 0.04], "900 K": [-0.56, -0.38, -0.2, 0.02]}, "conductivity_mass_in_electron_masses": {"300 K": [6.0, 6.0, 6.1, 6.3], "600 K": [6.2, 6.2, 6.2, 6.2], "900 K": [6.2, 6.2, 6.2, 6.3]}, "seebeck_mass_in_electron_masses": {"300 K": [5.1, 5.1, 5.0, 3.8], "600 K": [3.5, 3.5, 3.4, 2.8], "900 K": [2.7, 2.6, 2.6, 2.2]}, "highest_power_factor_over_relaxation_time_1e10_W_per_m_K2_s": {"300 K": 6.3, "600 K": 9.5, "900 K": 11}, "doping_at_that_power_factor_per_cm3": {"300 K": 4e+20, "600 K": 6e+20, "900 K": 7e+20}, "seebeck_coefficient_at_that_power_factor_microvolt_per_K": {"300 K": 182, "600 K": 182, "900 K": 189}, "gap_of_these_bands_eV": 3.61}, "structure": {"cell": {"a": 16.836, "b": 3.795, "c": 9.074, "beta": 100.66}, "sites": [["Ca", "2a", 0, 0, 0], ["Ca", "4c", 0.1613, 0.9964, 0.5229], ["Ti", "4c", 0.0404, 0.5142, 0.7061], ["Ti", "4c", 0.1551, 0.494, 0.1916], ["Ti", "4c", 0.2075, 0.4923, 0.8706], ["O", "2b", 0, 0.494, 0.5], ["O", "4c", 0.0448, 0.993, 0.7195], ["O", "4c", 0.0447, 0.4928, 0.1776], ["O", "4c", 0.1135, 0.4931, 0.9359], ["O", "4c", 0.1568, 0.4947, 0.6751], ["O", "4c", 0.1696, 0.9937, 0.1654], ["O", "4c", 0.1956, 0.4951, 0.3889], ["O", "4c", 0.2376, 0.993, 0.8936]], "relaxed_in": "r²SCAN", "starting_structure": "a guess, made by putting other elements into another crystal's structure, and relaxing or resizing it with learned potentials"}, "ground_state": {"method": "r²SCAN", "program": "dft", "energy_above_hull_meV_per_atom": 44, "magnetic_order": "none"}, "notes_on_the_results": {"notes": ["The holes are so heavy that they may hop rather than move in bands, which the calculation assumes.", "The bands are r²SCAN's, corrected by a fit to HSE06's own levels at 36 k-points. Near the edges the fit misses a point that is left out of it by about 4 meV, on average.", "The bands have a gap of 3.61 eV, against a gap of 2.51 eV in r²SCAN with spin–orbit coupling.", "Within 0.3 eV of their top, the valence bands have maxima at the zone-boundary point k = (0.5, 0.5, −0.5) (one valley). Here k is in the reciprocal axes of the conventional cell. Valleys with a barrier of under 15 meV between them count as one. Where two bands cross, the interpolation can make the crossing look like a valley.", "The sums count the calculated bands' states within 1.2 eV of the band edges, with BoltzTraP2's limit on the Fermi function's argument (fd._FD_XMAX) set to 60. For the second set, our script finds the mean squared velocity at each energy in bins of 0.005 meV, on up to eight randomly shifted k-meshes.", "BoltzTraP2 interpolated the bands from 2,019 k-points that symmetry leaves distinct, and misses further points near the edges by about 1 meV. The crystal's lattice planes lie up to 8.9 Å apart, so each k-point near a band edge was put on a line of 16 across the zone, at right angles to those planes. As a check, the sums were repeated with lines of half as many, and with a Fourier series that is smoother from one line to the next, each time with other random shifts. That changes the given tables of Seebeck coefficients and conductivities by 4% or less, with a coefficient's size taken as at least 86 μV/K and at most 500. Any that it changes by over 5%, or doesn't give, is null, as is an axis's coefficient wherever its conductivity is. So is any mass or power factor that rests on one, or itself changes by over 10%, or whose best doping isn't settled. The values along an axis are null wherever it conducts under 2% as well as the best, since the fit's errors of a few meV can exceed the bands' own dispersion along it.", "The values without an axis are for grains of all orientations side by side. In so low a symmetry the axes are the conductivity's principal ones, which are found anew at each doping and temperature. It can conduct under 5% as well along the second and along the third as it does at best, so the coefficient there is of little use.", "The remaining notes are on the crystal's structure and ground state.", "The crystal lies 44 meV per atom above another structure of this formula, one built by analogy with a form of CaGe₂O₅, in space group Pbam."]}, "run_times": {"this_property": ["r²SCAN+SOC single point with band energies, 8 runs (24 atoms, 36 k-points): from 16 s (bands at 5 k-points) to 89 s (bands at 48 k-points) on 16 vCPUs, summing to 5.4 min.", "Gaussian-process model of a hybrid's correction to the bands, 3 runs: 1 to 3 s each on 4 vCPUs (AMD EPYC), summing to 6 s.", "HSE06+SOC single point with band energies, 4 runs (24 atoms, 15 k-points, light settings): from 95 s to 4.3 min (both of those: bands at 6 k-points) on 32 vCPUs, summing to 10 min.", "r²SCAN+SOC single point with band energies, 24 runs (24 atoms, 36 k-points): from 67 s (bands at 74 k-points) to 9.9 min (bands at 75 k-points) on 16 vCPUs (Intel Xeon), summing to 82 min.", "BoltzTraP2, band interpolation and Boltzmann transport, 3 runs (24 atoms, 28 bands): from 33 s to 42 s (both of those: 2,019 irreducible k-points) on 4 vCPUs (AMD EPYC), summing to 1.8 min.", "BoltzTraP2, band interpolation and search for valleys (24 atoms, 28 bands, 236 irreducible k-points): 3 s on 4 vCPUs (AMD EPYC).", "Together these used 29 vCPU-hours."]}}